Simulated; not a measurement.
{"formula": "Ba2SrAl2Sn2", "space_group": "Immm", "property": "electric field gradients and quadrupole couplings", "method": {"name": "r²SCAN", "program": "dft", "known_error": "In our tests on 74 crystals, 83 quadrupole couplings of various elements lay typically 10% from the measured ones, and within 25% four times in five, though small ones can be far off."}, "notes": ["The gradients are for atoms at rest. Vzz is the tensor's principal value of largest size. A coupling is the size of eQVzz/h, for the isotope's tabulated quadrupole moment Q (Stone, IAEA, INDC(NDS)-0833, 2021).", "Spin–orbit coupling is left out, which can move the gradients at and beside Sn. In our tests it moved some heavy elements' by next to nothing, and Bi's in Bi₂Se₃ by over half."], "caution": "Some of these results are doubtful; see the notes after them.", "structure": {"cell": {"a": 4.579, "b": 5.137, "c": 20.676}, "sites": [["Ba", "4i", 0, 0, 0.1818], ["Sr", "2b", 0, 0.5, 0.5], ["Al", "4j", 0.5, 0, 0.4394], ["Sn", "4i", 0, 0, 0.3664]], "relaxed_in": "r²SCAN", "starting_structure": "a calculated one from the Open Quantum Materials Database"}, "values": {"sites": {"Ba": {"Vzz_1e21_V_per_m2": 1.75, "asymmetry": 0.46, "isotope": "137Ba", "quadrupole_coupling_size_MHz": 9.98, "highest_NQR_line_MHz": 5.16}, "Sr": {"Vzz_1e21_V_per_m2": -1.39, "asymmetry": 0.91, "isotope": "87Sr", "quadrupole_coupling_size_MHz": 10.2, "highest_NQR_line_MHz": 1.58}, "Al": {"Vzz_1e21_V_per_m2": -1.87, "asymmetry": 0.32, "Vzz_axis": "along c (towards a neighbouring Al)", "isotope": "27Al", "quadrupole_coupling_size_MHz": 6.64, "highest_NQR_line_MHz": 1.95}, "Sn": {"Vzz_1e21_V_per_m2": -5.58, "asymmetry": 0.53}}}, "ground_state": {"method": "r²SCAN", "program": "dft", "energy_above_hull_meV_per_atom": 19, "magnetic_order": "none"}, "notes_on_the_results": {"notes": ["By Löwdin's projections, Al's p orbital along the axis of Vzz holds 0.78 electrons, and the two across it 0.75 each on average. These counts move charge from anions to cations, so they compare only between sites with like neighbours, and to about 0.03 electron. In our tests an imbalance of under 0.2 electron followed the gradient poorly.", "At Ba, Sr and Sn, a coarser mesh of k-points may change the gradient by up to a quarter, or by 0.04 × 10²¹ V/m² where it is small.", "Where the asymmetry is near 1, Vzz's sign and axis say little."]}, "run_times": {"this_property": ["r²SCAN single point with electric field gradients, 2 runs (7 atoms): 11 s (784 k-points) and 16 s (1,600 k-points) on 16 vCPUs (AMD EPYC).", "r²SCAN single point (7 atoms, 392 k-points): 22 s on 4 vCPUs (AMD EPYC).", "Together these used 8.7 vCPU-minutes."]}}